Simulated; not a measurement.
{"formula": "MgF2", "space_group": "Pa-3", "property": "infrared spectrum", "method": {"name": "r²SCAN, from the harmonic vibrations at Γ and the Born charges", "program": "dft", "known_error": "In our tests of r²SCAN on 200 measured infrared and Raman lines of 41 crystals, half of the frequencies were within 1.6% and nine in ten within 7%, soft ones worst, but no intensity was compared with a measurement."}, "notes": ["By symmetry, the optical modes are Ag + Eg + 3Tg, seen in Raman spectra alone; 5Tu, seen in infrared spectra alone; and 2Au + 2Eu, seen in neither.", "Only a few kinds of bond are examined in naming a mode's motion, so it may also stretch others.", "The lines are at their harmonic, transverse frequencies. Stability away from Γ wasn't calculated. Intensities are areas, averaged over directions and for a mole of the formula as it's written. A relative one has the largest as 100, and is null where symmetry forbids the line. Only the main shares of the kinetic energy are given.", "The remaining notes are on the crystal's structure and ground state.", "A real form can lie above another if it is made at high pressure or temperature. DFT can also misrank two forms, as r²SCAN puts rutile above anatase, and hcp Co above bcc.", "The gap of a halide in r²SCAN is typically 25 to 35% too narrow, by our tests."], "values": {"infrared_active_lines": 5, "strongest_line_cm-1": 365, "its_intensity_km_per_mol": 472, "total_intensity_km_per_mol": 845, "highest_polar_longitudinal_frequency_cm-1": 608, "lines": [{"frequency_cm-1": 126, "symmetry": "Tu", "relative_intensity": 22, "raman_active": false, "kinetic_energy": "F 71%, Mg 29%"}, {"frequency_cm-1": 197, "symmetry": "Ag", "relative_intensity": null, "raman_active": true, "kinetic_energy": "F 100%"}, {"frequency_cm-1": 241, "symmetry": "Tg", "relative_intensity": null, "raman_active": true, "kinetic_energy": "F 100%"}, {"frequency_cm-1": 243, "symmetry": "Au", "relative_intensity": null, "raman_active": false, "kinetic_energy": "Mg 55%, F 45%"}, {"frequency_cm-1": 264, "symmetry": "Eu", "relative_intensity": null, "raman_active": false, "kinetic_energy": "Mg 75%, F 25%"}, {"frequency_cm-1": 285, "symmetry": "Eg", "relative_intensity": null, "raman_active": true, "kinetic_energy": "F 100%"}, {"frequency_cm-1": 287, "symmetry": "Tu", "relative_intensity": 15, "raman_active": false, "kinetic_energy": "Mg 69%, F 31%"}, {"frequency_cm-1": 314, "symmetry": "Au", "relative_intensity": null, "raman_active": false, "kinetic_energy": "F 55%, Mg 45%"}, {"frequency_cm-1": 365, "symmetry": "Tu", "relative_intensity": 100, "raman_active": false, "kinetic_energy": "F 57%, Mg 43%", "motion": "stretches Mg–F"}, {"frequency_cm-1": 378, "symmetry": "Tg", "relative_intensity": null, "raman_active": true, "kinetic_energy": "F 100%"}, {"frequency_cm-1": 423, "symmetry": "Tu", "relative_intensity": 30, "raman_active": false, "kinetic_energy": "Mg 74%, F 26%", "motion": "stretches Mg–F"}, {"frequency_cm-1": 441, "symmetry": "Tg", "relative_intensity": null, "raman_active": true, "kinetic_energy": "F 100%"}, {"frequency_cm-1": 450, "symmetry": "Eu", "relative_intensity": null, "raman_active": false, "kinetic_energy": "F 75%, Mg 25%", "motion": "stretches Mg–F"}, {"frequency_cm-1": 466, "symmetry": "Tu", "relative_intensity": 12, "raman_active": false, "kinetic_energy": "F 54%, Mg 46%", "motion": "stretches Mg–F"}]}, "structure": {"cell": {"a": 4.936}, "sites": [["Mg", "4a", 0, 0, 0], ["F", "8c", 0.341, 0.341, 0.341]], "relaxed_in": "r²SCAN", "starting_structure": "a calculated one from the Materials Project"}, "ground_state": {"method": "r²SCAN", "program": "dft", "energy_above_hull_meV_per_atom": 57, "magnetic_order": "none"}, "notes_on_the_results": {"notes": ["The Born charges, as means over directions and each element's atoms, are 2.06 for Mg and −1.03 for F. A flat surface's strongest phonon polariton, at which the permittivity is −1, lies at 546 cm⁻¹.", "The remaining notes are on the crystal's structure and ground state.", "The crystal lies 57 meV per atom above another structure of this formula, one from the Materials Project in space group P4_2/mnm."]}, "run_times": {"this_property": ["r²SCAN DFPT Γ-point phonons, permittivity and Born charges with their ground state (12 atoms, 5×5×5 k-mesh, further k-points of its own for the field's response): 14 s on 16 vCPUs (AMD EPYC)."]}}